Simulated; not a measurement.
{"formula": "Cu2ZnGeTe4", "space_group": "I-4", "property": "orbital make-up of the electronic states", "method": {"name": "r²SCAN+rVV10, with Löwdin's projections of the states", "program": "our DFT code", "known_error": "In our tests on 61 crystals, our DFT code and VASP agreed within 0.05 eV on a centre and 1 point on a share nine times in ten, but another choice of orbitals often changes a share by 10 to 60% of itself, and typically moves a centre by 0.1 eV, or by 0.3 for an early metal's d and 0.7 for a metal's p."}, "notes": ["Our DFT code projects the states on free atoms' orbitals, made orthogonal by Löwdin's method, and our own script averages over energy, so counts and shares are approximate.", "A shell's centre is the mean energy of the middle 80% of its filled states, over all its element's atoms, and its marks are the means around their 10% and 90% points. Its count includes its share of the bonds, so a formally empty shell has one too.", "In our tests against measurement (in arXiv:1505.05245 and arXiv:2007.11150), r²SCAN put the d states of Zn and Cd 1.6 to 3.2 eV too high.", "Energies are from the Fermi level, and states are counted down to −12 eV, or −17 for Zn 3d, Ge 4s, Ge 4p, Te 5s and Te 5p. A shell may have gaps between its marks, so its centre is a mean and needn't be a level. Weight in a distant band can pull a mark far out, and the centre too.", "Densities of states are of both spins, and are converged to about 5%, except beside narrow peaks and in dips. Those at the Fermi level are averaged over about 0.1 eV, so beside a steep edge they take in its tail.", "The rest of the states lies in shells that aren't named, such as most elements' outer s, or in no orbital, as between the atoms. Most metals' empty p shells aren't projected on, so their neighbours' counts and shares take in part of that weight.", "These states are calculated without spin–orbit coupling, which would split Te 5p.", "The remaining notes are on the crystal's structure and ground state.", "r²SCAN+rVV10 puts Cu's and Ag's filled d levels too high, so such a compound's gap is typically 0.6 to 1.1 eV too narrow, and can close."], "values": {"filled_shells": {"Cu 3d": {"electrons_per_atom": 9.8, "centre_eV": -2.59, "lower_mark_eV": -3.8, "upper_mark_eV": -1.4}, "Zn 3d": {"electrons_per_atom": 10.0, "centre_eV": -7.62, "lower_mark_eV": -7.7, "upper_mark_eV": -7.5}, "Ge 4s": {"electrons_per_atom": 1.5, "centre_eV": -9.82, "lower_mark_eV": -13.2, "upper_mark_eV": -5.6}, "Ge 4p": {"electrons_per_atom": 2.4, "centre_eV": null, "lower_mark_eV": null, "upper_mark_eV": -2.0}, "Te 5s": {"electrons_per_atom": 1.8, "centre_eV": -11.94, "lower_mark_eV": -13.1, "upper_mark_eV": -7.4}, "Te 5p": {"electrons_per_atom": 4.6, "centre_eV": -3.46, "lower_mark_eV": -6.0, "upper_mark_eV": -1.0}}, "states_at_the_fermi_level_per_eV_per_atom": 0.013, "mean_states_per_eV_per_atom_in_ranges_from_the_fermi_level": {"−1.5 to 0 eV": 0.49, "−0.3 to 0 eV": 0.075, "0 to 0.3 eV": 0.016, "0 to 1.5 eV": 0.17}, "shares_at_the_fermi_level_percent": {"Te 5p": 66, "Cu 3d": 23, "Ge 4s": 3, "Te 5s": 1, "Ge 4p": 1, "Zn 3d": 1, "the rest": 4}, "states_at_the_fermi_level_per_eV_per_atom_of_its_element": {"Cu 3d": 0.012, "Zn 3d": 0.001, "Ge 4s": 0.004, "Ge 4p": 0.001, "Te 5s": 0.0, "Te 5p": 0.017}}, "structure": {"cell": {"a": 5.992, "c": 11.922}, "sites": [["Cu", "2a", 0, 0, 0], ["Cu", "2c", 0, 0.5, 0.25], ["Zn", "2b", 0, 0, 0.5], ["Ge", "2d", 0, 0.5, 0.75], ["Te", "8g", 0.239, 0.2491, 0.1236]], "relaxed_in": "r²SCAN+rVV10", "starting_structure": "a calculated one from the Materials Project"}, "ground_state": {"method": "r²SCAN+rVV10", "program": "our DFT code", "energy_above_hull_meV_per_atom": 11, "magnetic_order": "none"}, "notes_on_the_results": {"notes": ["Part of Ge 4p lies far down, among the s bands, which pull its lower mark down to −12.0 eV, and can pull its centre too, which comes out at −5.14 eV, so neither is given as a value.", "Within 1.5 eV of the Fermi level the density of states, per eV and atom and averaged over about 0.1 eV, is highest (1.00) at the lower end of that range. Unaveraged, it is under 0.002, as in a gap or a very light band, from about +1.18 to +1.42 eV."]}, "run_times": {"this_property": ["Our DFT code, r²SCAN+rVV10 single point with density of states (8 atoms, 7×7×7 k-mesh, 12×12×12 k-mesh for the density of states): 44 s on 16 vCPUs (AMD EPYC)."]}}